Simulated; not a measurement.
{"formula": "Y6Pt2In", "space_group": "Immm", "property": "relaxed structure and formation energy", "method": {"name": "r²SCAN", "program": "dft", "known_error": "On alloys and other crystals with few anions or none in our tests, it missed measured formation enthalpies by 0.05 eV per atom and volumes by 1.5% on average. Its competing phases and elements may have used any of our builds. Put on one zero, their energies agreed within 0.13 meV per atom in nine of ten, but about one magnetic run in fifty ended in another state."}, "notes": ["A learned potential took the relaxation's first steps, and DFT finished it. No distortion of lower symmetry was looked for, except any that an order of spins or orbitals brings, so the crystal may be unstable against one.", "The values with spin–orbit coupling rest on a further run, with no atom moved. All the others leave it out.", "The hull is built from a list of measured and predicted phases of these elements, in the same method. Most of those were relaxed by a learned potential and then loosely by DFT, which in a few left the potential's cell as it was.", "In our tests the cohesive energies of 22 transition metals missed by 0.4 eV per atom on average, and a compound carries its elements' errors in proportion.", "The states at the Fermi level are averaged over about 0.1 eV.", "A label such as Y1 counts that element's sites, in the structure's order.", "The formation energy is relative to hcp Y (ferromagnetic in r²SCAN, unlike the real metal; the moments lower that metal by about 40 meV per Y atom), fcc Pt and tetragonal In.", "Our list of phases has no other structure of this formula, so none was compared."], "values": {"formation_energy_eV_per_atom": -0.818, "energy_above_hull_meV_per_atom": 22, "cohesive_energy_eV_per_atom": 5.09, "band_gap_eV": 0.0, "states_at_fermi_level_per_eV_per_atom": 0.74, "unenhanced_sommerfeld_coefficient_mJ_per_K2_per_mol_of_atoms": 1.75, "density_g_per_cm3": 7.11, "volume_Å3_per_atom": 26.96, "magnetic_order": "none", "formation_energy_with_spin_orbit_eV_per_atom": -0.816, "band_gap_with_spin_orbit_eV": 0.0, "states_at_fermi_level_with_spin_orbit_per_eV_per_atom": 0.73, "dimensions_of_bonding": 3, "is_polar": false, "nearest_neighbours_Å": {"Y–Pt": 2.76, "Y–In": 3.14}, "neighbours": {"Y1": "2 Pt at 2.80 and 3.23 Å, 2 In at 3.14 and 3.41 Å and 8 Y at 3.53 to 3.71 Å", "Y2": "3 Pt (1 at 2.76 and 2 at 3.01 Å), 1 In at 3.38 Å and 10 Y at 3.53 to 3.90 Å", "Y3": "3 Pt (2 at 3.00 and 1 at 3.18 Å), 2 In at 3.30 and 3.68 Å and 10 Y at 3.55 to 3.91 Å", "Pt1": "8 Y (2 at 2.80, 4 at 3.01 and 2 at 3.18 Å), 1 Pt at 3.14 Å and 1 In at 3.33 Å", "Pt2": "8 Y (2 at 2.76, 4 at 3.00 and 2 at 3.23 Å) and 1 Pt at 2.85 Å", "In1": "12 Y (4 at 3.38, 4 at 3.41 and 4 at 3.68 Å) [icosahedron]", "In2": "8 Y (4 at 3.14 and 4 at 3.30 Å) and 2 Pt at 3.33 Å"}, "lowest_mixture_of_other_formulas": [{"formula": "Y2Pt", "space_group": "Pnma", "share_of_atoms": 0.556, "formation_energy_eV_per_atom": -0.998, "structure_is_from": "the Materials Project"}, {"formula": "Y8PtIn3", "space_group": "P6_3mc", "share_of_atoms": 0.444, "formation_energy_eV_per_atom": -0.642, "structure_is_by_analogy": true}], "energy_above_that_mixture_meV_per_atom": 22}, "structure": {"cell": {"a": 9.469, "b": 9.792, "c": 10.465}, "sites": [["Y", "8l", 0, 0.2988, 0.2341], ["Y", "8m", 0.1963, 0, 0.1688], ["Y", "8n", 0.2933, 0.3187, 0], ["Pt", "4g", 0, 0.1603, 0], ["Pt", "4i", 0, 0, 0.364], ["In", "2b", 0, 0.5, 0.5], ["In", "2d", 0.5, 0, 0.5]], "relaxed_in": "r²SCAN", "before_relaxation": {"source": "a calculated one from the Alexandria database", "space_group": "Immm", "cell": {"a": 9.477, "b": 9.768, "c": 10.514}, "sites": [["Y", "8l", 0, 0.2989, 0.2363], ["Y", "8m", 0.1974, 0, 0.1699], ["Y", "8n", 0.2904, 0.3173, 0], ["Pt", "4g", 0, 0.1601, 0], ["Pt", "4i", 0, 0, 0.3658], ["In", "2b", 0, 0.5, 0.5], ["In", "2d", 0.5, 0, 0.5]]}}, "notes_on_the_results": {"notes": ["The relaxed crystal is itself among the listed phases, one from Alexandria.", "No lower state came from starting with parallel or opposed spins. The first, coarse run had moments, which died in the relaxation."]}, "run_times": {"relaxation_and_ground_state": ["The learned potential PET-MAD, first guess at the structure, which DFT may not use (18 atoms): 13 s on 4 vCPUs (AMD EPYC).", "r²SCAN single point, 2 runs (18 atoms): 31 s (4×4×4 k-mesh, light settings) and 55 s (3×3×3 k-mesh, spin-polarised) on 4 vCPUs (Intel Xeon).", "r²SCAN single point, 10 runs (18 atoms): from 18 s to 92 s (both of those: 4×4×4 k-mesh, spin-polarised, light settings) on 16 vCPUs (Intel Xeon), summing to 6.0 min.", "r²SCAN relaxation, 2 runs (18 atoms, 96 k-points, spin-polarised, 5 steps): 57 to 68 s each on 16 vCPUs (Intel Xeon).", "r²SCAN single point with band energies (18 atoms, 96 k-points, bands at 107 k-points): 38 s on 16 vCPUs (Intel Xeon).", "r²SCAN single point with density of states (18 atoms, 45 k-points, 360-point k-mesh for the density of states): 24 s on 16 vCPUs (Intel Xeon).", "r²SCAN+SOC single point with density of states (18 atoms, 45 k-points, 360-point k-mesh for the density of states): 1.9 min on 16 vCPUs (Intel Xeon).", "Together these used 3.0 vCPU-hours."]}}